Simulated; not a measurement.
{"formula": "Cs2S2O3", "space_group": "P2_1/c", "property": "Bader charges", "method": {"name": "r²SCAN, with Bader's analysis of the density", "program": "our DFT code", "known_error": "In our tests on over 100 crystals, our DFT code's and VASP's mean charges of an element differed by 0.01 e in the median, and by about 0.3 e at most, in perchlorates, where our DFT code's match a calculation with all the electrons."}, "notes": ["Sites are numbered by element in the order of the structure's list, and are given only where an element's atoms differ by 0.05 e or more.", "A Bader charge is not an oxidation state: in a salt it's usually smaller, and in an alloy it also counts how the atoms share the space.", "Our own script averages the atoms' charges, and gives any maximum of the density on a bond between two like atoms of a non-metal or metalloid to those atoms.", "The remaining notes are on the crystal's structure and ground state.", "The gap in r²SCAN is typically 20 to 30% too narrow, by our tests."], "structure": {"cell": {"a": 6.499, "b": 10.978, "c": 9.564, "beta": 96.76}, "sites": [["Cs", "4e", 0.2105, 0.0895, 0.3019], ["Cs", "4e", 0.2891, 0.7153, 0.4884], ["S", "4e", 0.1929, 0.097, 0.9112], ["S", "4e", 0.2795, 0.0722, 0.7174], ["O", "4e", 0.1176, 0.1258, 0.6146], ["O", "4e", 0.2991, 0.5605, 0.1924], ["O", "4e", 0.4815, 0.1331, 0.7108]], "relaxed_in": "r²SCAN", "starting_structure": "a calculated one from the Open Quantum Materials Database"}, "values": {"mean_charges_e": {"Cs": 0.88, "S": 1.26, "O": -1.43}, "charges_of_unlike_sites_e": {"S1": -0.62, "S2": 3.15}, "mean_basin_volumes_Å3": {"Cs": 37.3, "S": 19.3, "O": 18.4}}, "ground_state": {"method": "r²SCAN", "program": "our DFT code", "energy_above_hull_meV_per_atom": 44, "magnetic_order": "none"}, "run_times": {"this_property": ["Our DFT code, r²SCAN single point with Bader charges (28 atoms, 60 k-points): 41 s on 16 vCPUs (Intel Xeon)."]}}